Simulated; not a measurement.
{"formula": "RaNi2F6", "space_group": "P-31m", "property": "effective masses", "method": {"name": "r²SCAN+U without spin–orbit coupling or phonons, as the bare bands' conductivity masses, averaged over each edge's carriers at 300 K", "program": "The DFT code and BoltzTraP2 26.3.1"}, "notes": ["A carrier's mass is the harmonic mean over directions.", "The distance to the next band is the least at one k-point, among the states within 0.1 eV of the edge.", "Spin–orbit coupling on its heavy atoms can change the masses markedly.", "The moments are held in their order, which a real crystal may have lost at 300 K. Another order, even of nearly the same energy, can halve or double a heavy mass.", "These masses can depend strongly on the U, and with the same U two codes differed by a quarter in one of our tests. Real carriers in such a crystal may hop as small polarons, which are left out.", "Coordinates of k are in the reciprocal axes of the conventional cell.", "The remaining notes are on the crystal's structure and ground state.", "Nearly all the compounds of Ra from which the hull is built are copies of like elements' compounds, so a missing competing phase is likelier than usual.", "In our tests on five chlorides and bromides, the gap in r²SCAN with a U was up to 1.5 eV too narrow. We have tested no fluoride, whose gap may be several eV too narrow.", "r²SCAN+U can choose the wrong magnetic order, or give one to a crystal that really has none."], "caution": "Some of these results are doubtful; see the notes after them.", "structure": {"cell": {"a": 5.337, "c": 5.768}, "sites": [["Ra", "1a", 0, 0, 0], ["Ni", "2d", "1/3", "2/3", 0.5], ["F", "6k", 0.3797, 0, 0.3044]], "relaxed_in": "r²SCAN+U (U = 2.4 eV on Ni)", "starting_structure": "a guess, made by putting other elements into another crystal's structure, with its cell estimated from like compounds, by learned potentials and a fit to DFT's volumes"}, "values": {"electron_mass_mₑ": 24, "electron_masses_by_direction_mₑ": {"in the ab plane": 28, "along c": 19}, "electron_density_of_states_mass_mₑ": 26, "effective_density_of_conduction_states_at_300_K_per_cm3": 3.3e+21, "conduction_bottom_at": "Γ", "distance_to_the_next_conduction_band_of_its_spin_eV": 0.0, "hole_mass_mₑ": 11, "hole_masses_by_direction_mₑ": {"in the ab plane": 9.4, "along c": 14}, "hole_density_of_states_mass_mₑ": 12, "effective_density_of_valence_states_at_300_K_per_cm3": 1e+21, "valence_top_at": "near k = (0.33, 0.33, 0.23)", "distance_to_the_next_valence_band_of_its_spin_eV": 0.02}, "ground_state": {"method": "r²SCAN+U", "program": "dft", "energy_above_hull_meV_per_atom": 35, "magnetic_order": "antiferromagnetic", "kind_of_order_is_decided_in_this_method": false}, "notes_on_the_results": {"notes": ["The remaining notes are on the crystal's structure and ground state.", "The magnetic order is undecided, since the lowest states are too close to rank with confidence.", "The gap depends on the order: in r²SCAN+U and on the same k-points, another state, with a net moment of 4.0 μB per formula unit, has a gap that is 0.28 eV narrower."], "on_the_method": {"known_error": "We have no test on magnets or on bands as narrow as its electrons' and holes', whose masses depend strongly on the functional and the U, and whose real carriers often hop as small polarons."}}, "run_times": {"this_property": ["r²SCAN+U single point with band energies, 5 runs (9 atoms, 7×7×7 k-mesh, spin-polarised): from 28 s (bands at 64 k-points) to 63 s (bands at 320 k-points) on 16 vCPUs, summing to 3.1 min.", "r²SCAN+U single point with band energies, 2 runs (9 atoms, 7×7×7 k-mesh, spin-polarised): 78 s (bands at 1 k-point) and 82 s (bands at 30 k-points) on 4 vCPUs (Intel Xeon).", "BoltzTraP2, band interpolation and Boltzmann transport (9 atoms, 16 bands, 204 irreducible k-points): 32 s on 4 vCPUs (Intel Xeon).", "Together these used 63 vCPU-minutes."]}}